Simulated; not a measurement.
{"formula": "Gd(OH)3", "space_group": "P6_3/m", "property": "electronic permittivity and Born charges", "method": {"name": "HSE06 perturbation theory, with the ions held, on the structure from r²SCAN, in its magnetic order and averaged over that order's domains", "program": "dft", "known_error": "In our tests of HSE06 on 15 magnetic insulators, beside four in which it gave no value or didn't finish, the electronic permittivity was typically 6% from the measured one, and no crystal's mean error was much over 10%, except in two compounds of Eu, whose values were 20 and 51% too high, but no tested crystal was molecular or hydrogen-bonded."}, "notes": ["The indices and the reflectance, at normal incidence, hold well below the gap and above the vibrations, and the polarisability is by Clausius and Mossotti's relation. A single permittivity is a mean over directions, and the single index and the reflectance follow from the mean electronic permittivity. The principal indices are listed lowest first, and the birefringence is their spread.", "Tensors have x along a and y in the plane of a and b, and a Born tensor is that of the atom at its site's listed position, with a row for each direction of the field.", "The structure's stability wasn't tested in HSE06.", "The remaining notes are on the crystal's structure and ground state.", "The gap in r²SCAN is typically 20 to 30% too narrow, by our tests.", "r²SCAN can choose the wrong magnetic order, or give one to a crystal that really has none."], "values": {"electronic_permittivity": 3.08, "refractive_index": 1.75, "principal_refractive_indices": [1.736, 1.736, 1.789], "birefringence": 0.053, "reflectance_below_the_gap": 0.075, "electronic_polarisability_Å3_per_formula_unit": 6.13, "electronic_permittivity_tensor": [[3.01, 0, 0], [0, 3.01, 0], [0, 0, 3.2]], "born_charges_e": [{"site": "Gd", "mean": 3.68, "tensor": [[3.52, 0.01, 0], [-0.01, 3.52, 0], [0, 0, 3.98]]}, {"site": "O", "mean": -1.59, "tensor": [[-1.74, 0.32, 0], [0.3, -1.24, 0], [0, 0, -1.79]]}, {"site": "H", "mean": 0.37, "tensor": [[0.33, -0.12, 0], [-0.09, 0.31, 0], [0, 0, 0.46]]}]}, "structure": {"cell": {"a": 6.339, "c": 3.609}, "sites": [["Gd", "2c", "1/3", "2/3", 0.25], ["O", "6h", 0.3943, 0.311, 0.25], ["H", "6h", 0.276, 0.1399, 0.25]], "relaxed_in": "r²SCAN", "starting_structure": "a measured one from the Crystallography Open Database"}, "ground_state": {"method": "r²SCAN", "program": "dft", "energy_above_hull_meV_per_atom": 0, "magnetic_order": "antiferromagnetic"}, "run_times": {"this_property": ["HSE06 single point (28 atoms, 18 k-points, spin-polarised): 21 s on 16 vCPUs (AMD EPYC).", "HSE06 DFPT permittivity and Born charges with their ground state (28 atoms, 18 k-points, further k-points of its own for the field's response, spin-polarised): 2.4 min on 32 vCPUs (AMD EPYC).", "Together these used 81 vCPU-minutes."]}}